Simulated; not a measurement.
{"formula": "ScCoNiIn", "space_group": "F-43m", "property": "relaxed structure and formation energy", "method": {"name": "r²SCAN", "program": "dft", "known_error": "On magnetic metals in our tests, it missed measured formation enthalpies by 0.08 eV per atom and volumes by 2% on average. Its competing phases and elements may have used any of our builds. Put on one zero, their energies agreed within 0.13 meV per atom in nine of ten, but about one magnetic run in fifty ended in another state."}, "notes": ["A learned potential took the relaxation's first steps, and DFT finished it. No distortion of lower symmetry was looked for, except any that an order of spins or orbitals brings, so the crystal may be unstable against one.", "The hull is built from a list of measured and predicted phases of these elements, in the same method. Most of those were relaxed by a learned potential and then loosely by DFT, which in a few left the potential's cell as it was.", "In our tests the cohesive energies of 22 transition metals missed by 0.4 eV per atom on average, and a compound carries its elements' errors in proportion.", "The states at the Fermi level are averaged over about 0.1 eV.", "Our list of phases has no other structure of this formula, so none was compared.", "r²SCAN puts the magnetic metals Cr, Fe and Co too low in energy beside many of their compounds, so one that has been made can seem unstable, most of all where that element is among its competing phases. In our tests, the formation energies of CoSb, Co₂P, Zr₂Co, HfCo₂, FeGe, FeSi and Cr₃Si lay about 0.1 to 0.2 eV per atom above measured ones, but those of Pt's alloys with Cr or Fe (CrPt₃, FePt, FePt₃ and Fe₃Pt) lay about as far below.", "r²SCAN can give a metal moments that are too large, or that the real one lacks, and can choose the wrong order."], "caution": "Some of these results are doubtful; see the notes after them.", "structure": {"cell": {"a": 6.25}, "sites": [["Sc", "4a", 0, 0, 0], ["Co", "4c", 0.25, 0.25, 0.25], ["Ni", "4d", 0.75, 0.75, 0.75], ["In", "4b", 0.5, 0.5, 0.5]], "relaxed_in": "r²SCAN", "before_relaxation": {"source": "a calculated one from the Open Quantum Materials Database", "space_group": "F-43m", "cell": {"a": 6.241}, "sites": [["Sc", "4a", 0, 0, 0], ["Co", "4c", 0.25, 0.25, 0.25], ["Ni", "4d", 0.75, 0.75, 0.75], ["In", "4b", 0.5, 0.5, 0.5]]}}, "values": {"formation_energy_eV_per_atom": -0.373, "energy_above_hull_meV_per_atom": 23, "cohesive_energy_eV_per_atom": 4.32, "band_gap_eV": 0.0, "states_at_fermi_level_per_eV_per_atom": 0.36, "unenhanced_sommerfeld_coefficient_mJ_per_K2_per_mol_of_atoms": 0.86, "density_g_per_cm3": 7.55, "volume_Å3_per_atom": 15.26, "magnetic_order": "antiferromagnetic", "kind_of_order_is_decided_in_this_method": true, "net_moment_μB_per_formula_unit": 0.0, "dimensions_of_bonding": 3, "is_polar": false, "nearest_neighbours_Å": {"Co–In": 2.71, "Sc–Co": 2.71, "Sc–Ni": 2.71}, "neighbours": {"Sc": "4 Ni at 2.71 Å, 4 Co at 2.71 Å and 6 In at 3.13 Å", "Co": "4 Sc at 2.71 Å, 4 In at 2.71 Å and 6 Ni at 3.13 Å", "Ni": "4 Sc at 2.71 Å, 4 In at 2.71 Å and 6 Co at 3.13 Å", "In": "4 Co at 2.71 Å, 4 Ni at 2.71 Å and 6 Sc at 3.13 Å"}, "lowest_mixture_of_other_formulas": [{"formula": "Sc3Ni2In4", "space_group": "P-6", "share_of_atoms": 0.562, "formation_energy_eV_per_atom": -0.542, "structure_is_from": "our own calculations"}, {"formula": "Co", "share_of_atoms": 0.25}, {"formula": "ScNi2", "space_group": "Fd-3m", "share_of_atoms": 0.188, "formation_energy_eV_per_atom": -0.488, "structure_is_from": "the Materials Project"}], "energy_above_that_mixture_meV_per_atom": 23}, "notes_on_the_results": {"notes": ["The formation energy is relative to hcp Sc (ferromagnetic in r²SCAN, unlike the real metal; the moments lower that metal by about 40 meV per Sc atom), ferromagnetic fcc Co (lower in r²SCAN than its usual form), ferromagnetic fcc Ni and tetragonal In.", "In its magnetic order, a distortion strains the crystal by up to 0.2%, which is averaged out in the structure that is given."]}, "run_times": {"relaxation_and_ground_state": ["The learned potential PET-OMat, first guess at the structure, which DFT may not use (4 atoms): 13 s on 4 vCPUs (AMD EPYC).", "r²SCAN single point, 8 runs: from 6 s (4 atoms, 5×5×5 k-mesh, spin-polarised) to 43 s (8 atoms, 720 k-points, spin-polarised) on 4 vCPUs (AMD EPYC), summing to 2.5 min.", "r²SCAN single point (16 atoms, 256 k-points, spin-polarised, light settings): 15 s on 16 vCPUs (AMD EPYC).", "r²SCAN relaxation (4 atoms, 9×9×9 k-mesh, spin-polarised, 4 steps): 13 s on 4 vCPUs (AMD EPYC).", "r²SCAN relaxation, 2 runs (spin-polarised): 11 s (4 atoms, 15×15×15 k-mesh, 3 steps) and 19 s (8 atoms, 720 k-points, 4 steps) on 16 vCPUs (AMD EPYC).", "r²SCAN single point with band energies (8 atoms, 720 k-points, bands at 186 k-points, spin-polarised): 30 s on 16 vCPUs (AMD EPYC).", "Together these used 32 vCPU-minutes."]}}